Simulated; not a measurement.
{"formula": "BiRuO4", "space_group": "Cmcm", "property": "Mössbauer parameters", "of": {"nucleus": "99Ru"}, "method": {"name": "r²SCAN", "program": "dft", "known_error": "In our tests its isomer shifts missed 11 measured ones by 0.06 mm/s on average, of a range of 1.9."}, "notes": ["The parameters are for atoms at rest. Velocities are for the γ ray of 89.4 keV. The coupling is eQVzz, for the excited level's tabulated quadrupole moment Q of +231 mb (Stone, IAEA, INDC(NDS)-0833, 2021).", "The hyperfine field rests on the calculated magnetic order, leaves out its orbital and dipolar parts, which can be as large, and isn't given as a value. In our tests on two oxides, with parallel spins, it was 0.9 and 2.9 times the measured one.", "The isomer shift is against Ru metal, from the density at the nucleus by a straight line that is fitted to the measured shifts of 11 sites. Four of those are complex ions, which we calculated in salts of our own choice. We haven't compared this nucleus's calculated couplings with measured ones.", "Spin–orbit coupling is left out, which can move the gradients at and beside Bi. In our tests it moved some heavy elements' by next to nothing, and Bi's in Bi₂Se₃ by over half.", "The gradients are those of the magnetic state, whose order, uneven filling of the orbitals or slight distortion can give a site a gradient or an asymmetry that the structure's symmetry forbids.", "The gradient at Ru depends on how its open d shell is filled, which spin–orbit coupling, left out here, can change. In our tests on four salts of Fe with nearly degenerate d orbitals, the splittings were mostly 1.6 to 3 times too large.", "The remaining notes are on the crystal's structure and ground state.", "The ground state's two gaps alone don't show whether spin–orbit coupling has inverted the bands.", "The magnetic orders were compared without spin–orbit coupling, which is strong on Ru, and can change which is lowest.", "r²SCAN can choose the wrong magnetic order, or give one to a crystal that really has none."], "caution": "The crystal's structure or ground state is in some doubt; see the notes after the results.", "structure": {"cell": {"a": 3.853, "b": 14.692, "c": 5.498}, "sites": [["Bi", "4c", 0, 0.3149, 0.25], ["Ru", "4c", 0, 0.0854, 0.25], ["O", "4a", 0, 0, 0], ["O", "4c", 0, 0.5949, 0.25], ["O", "8f", 0, 0.188, 0.0145]], "relaxed_in": "r²SCAN", "starting_structure": "a calculated one from the Open Quantum Materials Database"}, "values": {"sites": {"Ru": {"isomer_shift_mm_per_s": 0.04, "quadrupole_coupling_mm_per_s": 0.16, "Vzz_1e21_V_per_m2": 2.11, "asymmetry": 0.35, "Vzz_axis": "along a (towards a neighbouring O)", "contact_hyperfine_field_T": null}}}, "ground_state": {"method": "r²SCAN", "program": "dft", "energy_above_hull_meV_per_atom": 16, "magnetic_order": "antiferromagnetic"}, "notes_on_the_results": {"notes": ["At Ru the calculation gives a contact hyperfine field of size 35.4 T.", "By Löwdin's projections, Ru's d orbitals hold 6.01 electrons, and dxy + dx²−y² − (dxz + dyz)/2 − dz² is 0.00, with z along the axis of Vzz. These counts move charge from anions to cations, so they compare only between sites with like neighbours, and to about 0.03 electron. A positive imbalance makes Vzz more positive, but uneven p orbitals, which aren't counted, often outweigh it.", "The remaining notes are on the crystal's structure and ground state.", "The crystal lies 16 meV per atom above another structure of this formula, one from Alexandria in space group P2_1/c.", "Without a U, the gap in r²SCAN of a compound with moments on an open d shell can be several times too narrow."]}, "run_times": {"this_property": ["r²SCAN single point with electric field gradients (24 atoms, 120 k-points, spin-polarised): 16 s on 16 vCPUs (AMD EPYC).", "r²SCAN single point (24 atoms, 120 k-points, spin-polarised): 28 s on 16 vCPUs (AMD EPYC).", "Together these used 12 vCPU-minutes."]}}